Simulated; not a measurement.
{"material": "amorphous SiO₂/largely crystalline HfO₂ with an oxide layer of 75% Ba and 25% Nb", "family": "dipole layers between amorphous silica and largely crystalline hafnia", "design": {"dopant": "Nb", "codopant": "Ba", "share": 75}, "added_cations_1e14_per_cm2": {"Ba": 5.44, "Nb": 1.81}, "method": "Learned potentials made this structure. NEP89 quenched the two films, and PET-MAD relaxed them, and then, with every mass set to 25 u, melted the middle of the stack at 5000 K, held it at 3200 K for 4.5 ps, cooled it to 1400 K in 9 ps and then to 100 K, and relaxed it. r²SCAN at 500 eV (PAW, Γ point, dipole correction) then relaxed it for up to 12 steps, towards 0.12 eV/Å. Atoms tagged 0 stayed where the potentials put them, and those tagged 2 moved as one body. The undoped stacks' and crystalline oxides' values were calculated beforehand in the DFT code, with the same PAW files. A threshold shift is the vacuum step of a blank, which is the same stack with a layer of HfO₂, less this stack's.", "check_against_measurements": "This method missed its check: for six elements, differences between mean shifts were 0.32 V off, where 0.25 was allowed and predicting no change gives 0.44. That supports a large change's direction, and not its size. The other quantities are unchecked. No measured shift was compared for Ba. No measured shift was compared for Nb.", "limits": "There is no silicon channel, gate metal or fixed charge, and the layer was put at the interface by hand. The potentials have no explicit long-range electrostatics. PET-MAD's energies favour large dipoles more than r²SCAN's do, so it probably exaggerates differences between layers. The slab's free faces can set its gap. The melt's height is fixed by an assumed volume for each oxide, which the added thickness mostly repeats.", "note": "This is one small glass. Its step scatters from glass to glass by 0.6 to 1.2 V, depending on the layer, so only the mean of many is a prediction. A state's shares are as the DFT code divides it among the atoms, and another division would give other shares.", "zero_of_the_shifts": "The blank only adds HfO₂ to HfO₂, which should shift nothing, yet its vacuum step lies 0.26 ± 0.05 V from that of the stack with no layer, for an unknown cause. So the zero of these shifts is unsure by about that much, and those from the blank were mostly more negative than the measured ones.", "threshold_shift_of_all_cells_V": {"mean": -1.18, "standard_error": 0.075, "cells": 127, "mean_from_the_stack_with_no_layer": -0.92}, "r2SCAN": {"vacuum_step_hafnia_less_silica_eV": 0.359, "slab_gap_eV": 2.804, "highest_filled_state_shares": {"O": 0.95, "Si": 0.0, "Hf": 0.05, "Ba": 0.0, "Nb": 0.0}, "lowest_empty_state_shares": {"O": 0.56, "Si": 0.43, "Hf": 0.0, "Ba": 0.01, "Nb": 0.0}, "threshold_shift_V": -2.003, "largest_force_left_eV_per_angstrom": 0.053, "dopants": {"Ba": {"effective_coordination_number": 5.56, "oxygen_bond_angstrom": 2.71, "share_of_its_oxygens_on_Si": 0.42, "share_of_its_oxygens_on_Hf": 0.46}, "Nb": {"effective_coordination_number": 4.97, "oxygen_bond_angstrom": 1.947, "share_of_its_oxygens_on_Si": 0.1, "share_of_its_oxygens_on_Hf": 0.6}}, "Si_O_Si_bridges": 44, "oxygens_on_one_Si": 7, "O_O_bonds": 0}, "structure_from_the_learned_potentials": {"cell_angstrom": [10.5, 10.5, 29.0], "elements": "O Si Si O O Si Si O O Si O O Si O O O O O Si O O O O O O O O O Si O O Si O O O Si Si O O O Si O O O Si O O Si O O Si Si Si O Si O O O O Si O O Si Si Si O Si Si O O O O O O Hf O Hf Hf O O O O Hf Hf O Hf O O O O O O Hf Hf O O Hf Hf O O Hf O O Hf Hf O O O O Hf Hf O O Hf O O Hf O O O O O Hf O O Hf O Hf O Hf O O O O Hf O O O Hf O O O O Hf Ba O Ba Nb O O Ba O Ba Nb O O O O Ba O Ba O O", "tags": "0111010000010110100011110101010100000000111101111010001110010101110110011122112221212211122212112211221222211112112111221212121112222212112211211111111111111111111", "positions_angstrom": [[0.079, 10.281, 7.43], [8.269, 4.11, 13.39], [7.202, 5.562, 10.733], [1.143, 3.663, 9.596], [1.404, 2.57, 7.226], [6.334, 3.335, 8.738], [5.028, 10.358, 6.794], [2.867, 2.865, 5.116], [10.083, 4.404, 7.449], [9.795, 4.608, 5.838], [2.537, 8.238, 8.198], [5.618, 2.271, 9.613], [1.362, 2.436, 5.604], [8.703, 9.13, 9.016], [4.53, 8.048, 10.074], [9.0, 10.304, 5.27], [7.765, 6.889, 10.024], [5.268, 10.115, 8.373], [1.043, 3.939, 8.025], [8.203, 4.44, 5.487], [6.641, 9.398, 10.505], [5.734, 5.941, 11.35], [1.569, 1.259, 10.713], [0.708, 9.441, 9.809], [4.459, 1.349, 6.49], [10.266, 0.28, 12.302], [0.972, 0.906, 5.214], [8.654, 8.563, 11.817], [0.024, 10.211, 5.792], [0.648, 6.29, 12.315], [4.045, 9.175, 6.261], [4.688, 1.858, 10.996], [6.815, 3.069, 7.27], [0.403, 8.743, 5.271], [2.076, 5.134, 7.631], [9.358, 0.05, 8.482], [3.682, 5.298, 7.853], [0.218, 3.483, 5.077], [10.279, 6.094, 5.388], [7.656, 1.917, 5.151], [4.4, 6.505, 10.589], [2.124, 8.58, 12.322], [8.018, 4.717, 11.815], [3.431, 2.897, 10.838], [0.621, 7.326, 6.011], [4.185, 5.428, 9.37], [5.394, 2.1, 12.384], [5.157, 9.553, 9.892], [4.423, 0.249, 10.736], [2.228, 7.192, 5.8], [1.79, 7.225, 11.617], [4.264, 2.882, 5.962], [7.805, 0.562, 6.016], [8.265, 0.832, 7.561], [0.297, 0.236, 10.819], [7.205, 4.857, 14.334], [6.985, 4.578, 9.411], [6.435, 10.212, 6.011], [4.238, 3.925, 7.219], [0.77, 4.863, 13.031], [4.31, 6.599, 7.099], [1.298, 7.025, 10.055], [3.308, 7.849, 6.809], [1.799, 2.831, 10.822], [1.068, 8.11, 8.887], [9.676, 0.948, 9.775], [7.058, 3.302, 5.699], [8.036, 8.48, 10.377], [3.217, 6.309, 11.656], [5.545, 3.432, 5.082], [0.199, 7.421, 7.595], [8.381, 2.541, 13.606], [7.501, 9.281, 18.857], [9.799, 4.701, 13.684], [4.306, 3.752, 22.397], [0.424, 3.755, 23.871], [5.801, 8.831, 19.795], [3.287, 7.199, 18.363], [5.721, 5.507, 21.914], [3.191, 5.502, 22.109], [2.865, 0.25, 23.92], [10.417, 9.268, 15.183], [6.969, 2.001, 23.497], [0.484, 5.465, 19.762], [8.443, 5.502, 22.109], [6.97, 9.0, 23.498], [1.826, 3.809, 19.8], [0.307, 6.81, 15.98], [7.684, 7.633, 16.748], [8.115, 7.25, 23.921], [5.674, 3.755, 23.869], [5.718, 2.005, 21.912], [3.254, 3.752, 18.329], [1.72, 8.999, 23.499], [6.838, 3.939, 19.343], [9.882, 3.736, 20.295], [1.72, 5.501, 23.5], [4.307, 7.252, 22.398], [7.033, 6.965, 19.7], [9.839, 0.156, 20.208], [1.72, 2.001, 23.497], [0.424, 0.254, 23.871], [10.032, 1.822, 18.038], [9.557, 3.752, 22.397], [9.556, 7.253, 22.398], [0.423, 7.256, 23.873], [0.469, 2.006, 21.914], [0.289, 3.888, 16.145], [10.203, 8.918, 18.051], [6.464, 9.35, 16.513], [8.592, 7.407, 18.512], [3.192, 9.001, 22.109], [2.299, 9.057, 18.256], [5.735, 5.442, 19.839], [8.115, 0.25, 23.92], [1.9, 0.383, 19.833], [8.795, 0.302, 18.34], [4.446, 3.765, 20.29], [2.865, 7.248, 23.922], [3.192, 2.003, 22.108], [4.737, 10.492, 16.544], [8.442, 9.002, 22.109], [3.214, 0.432, 17.807], [2.866, 3.751, 23.923], [9.82, 7.387, 20.284], [9.556, 0.252, 22.396], [4.891, 0.174, 20.083], [5.784, 2.143, 19.758], [7.391, 1.475, 18.931], [4.305, 0.252, 22.396], [5.673, 0.256, 23.87], [0.471, 5.506, 21.915], [8.442, 2.003, 22.107], [5.673, 7.255, 23.873], [0.886, 9.084, 19.864], [0.47, 9.005, 21.913], [4.575, 2.179, 18.182], [4.469, 7.283, 20.279], [6.97, 5.501, 23.499], [5.72, 9.005, 21.914], [1.855, 5.536, 18.016], [2.028, 10.347, 16.129], [8.116, 3.751, 23.922], [0.711, 2.074, 19.666], [8.332, 3.68, 17.307], [2.695, 7.497, 16.293], [4.657, 4.224, 14.064], [1.013, 8.632, 16.488], [6.312, 9.048, 14.593], [2.088, 2.1, 17.91], [0.131, 1.336, 14.789], [1.943, 5.005, 14.133], [3.694, 9.247, 14.276], [1.474, 5.204, 16.086], [7.996, 0.152, 16.472], [3.181, 4.208, 16.268], [9.561, 5.681, 18.326], [1.183, 3.531, 12.159], [7.556, 0.279, 12.859], [1.822, 7.206, 19.856], [8.733, 7.386, 14.288], [4.5, 5.506, 18.257], [5.013, 8.39, 18.015]]}, "structure_after_r2SCAN": {"cell_angstrom": [10.5, 10.5, 29.0], "elements": "O Si Si O O Si Si O O Si O O Si O O O O O Si O O O O O O O O O Si O O Si O O O Si Si O O O Si O O O Si O O Si O O Si Si Si O Si O O O O Si O O Si Si Si O Si Si O O O O O O Hf O Hf Hf O O O O Hf Hf O Hf O O O O O O Hf Hf O O Hf Hf O O Hf O O Hf Hf O O O O Hf Hf O O Hf O O Hf O O O O O Hf O O Hf O Hf O Hf O O O O Hf O O O Hf O O O O Hf Ba O Ba Nb O O Ba O Ba Nb O O O O Ba O Ba O O", "tags": "0111010000010110100011110101010100000000111101111010001110010101110110011122112221212211122212112211221222211112112111221212121112222212112211211111111111111111111", "positions_angstrom": [[0.079, 10.281, 7.43], [8.4, 4.022, 13.325], [7.283, 5.542, 10.709], [1.187, 3.626, 9.577], [1.404, 2.57, 7.226], [6.4, 3.281, 8.764], [5.028, 10.358, 6.794], [2.867, 2.865, 5.116], [10.083, 4.404, 7.449], [9.795, 4.608, 5.838], [2.537, 8.238, 8.198], [5.656, 2.199, 9.586], [1.362, 2.436, 5.604], [8.668, 9.114, 8.891], [4.579, 8.001, 10.032], [9.0, 10.304, 5.27], [7.804, 6.862, 9.959], [5.268, 10.115, 8.373], [1.043, 3.939, 8.025], [8.203, 4.44, 5.487], [6.684, 9.342, 10.48], [5.807, 5.911, 11.319], [1.62, 1.148, 10.53], [0.663, 9.349, 9.777], [4.459, 1.349, 6.49], [10.414, 0.244, 12.295], [0.972, 0.906, 5.214], [8.837, 8.576, 11.643], [0.024, 10.211, 5.792], [0.7, 6.137, 12.175], [4.045, 9.175, 6.261], [4.746, 1.783, 10.977], [6.815, 3.069, 7.27], [0.403, 8.743, 5.271], [2.076, 5.134, 7.631], [9.358, 0.05, 8.482], [3.682, 5.298, 7.853], [0.218, 3.483, 5.077], [10.279, 6.094, 5.388], [7.656, 1.917, 5.151], [4.467, 6.465, 10.564], [2.107, 8.507, 12.191], [8.124, 4.718, 11.778], [3.471, 2.794, 10.806], [0.621, 7.326, 6.011], [4.233, 5.39, 9.352], [5.5, 2.037, 12.328], [5.202, 9.509, 9.878], [4.457, 0.174, 10.747], [2.228, 7.192, 5.8], [1.831, 7.12, 11.54], [4.264, 2.882, 5.962], [7.805, 0.562, 6.016], [8.265, 0.832, 7.561], [0.347, 0.149, 10.795], [7.363, 4.741, 14.303], [7.051, 4.519, 9.42], [6.435, 10.212, 6.011], [4.238, 3.925, 7.219], [0.864, 4.719, 12.908], [4.31, 6.599, 7.099], [1.36, 6.916, 9.973], [3.308, 7.849, 6.809], [1.841, 2.709, 10.749], [1.079, 8.052, 8.88], [9.667, 0.88, 9.812], [7.058, 3.302, 5.699], [8.087, 8.457, 10.279], [3.286, 6.264, 11.619], [5.545, 3.432, 5.082], [0.199, 7.421, 7.595], [8.525, 2.458, 13.481], [7.751, 9.044, 18.477], [9.921, 4.608, 13.614], [4.556, 3.498, 22.017], [0.674, 3.501, 23.492], [6.071, 8.572, 19.428], [3.56, 6.948, 18.048], [5.971, 5.253, 21.534], [3.442, 5.248, 21.729], [3.116, -0.003, 23.54], [10.752, 9.062, 14.87], [7.219, 1.747, 23.118], [0.726, 5.203, 19.411], [8.693, 5.248, 21.73], [7.22, 8.747, 23.118], [2.073, 3.545, 19.457], [0.538, 6.614, 15.716], [7.925, 7.366, 16.411], [8.365, 6.997, 23.541], [5.925, 3.501, 23.489], [5.968, 1.751, 21.532], [3.512, 3.5, 18.007], [1.971, 8.746, 23.119], [7.112, 3.681, 19.013], [10.127, 3.469, 19.896], [1.97, 5.247, 23.12], [4.557, 6.998, 22.019], [7.294, 6.72, 19.319], [10.08, -0.069, 19.815], [1.97, 1.747, 23.118], [0.674, 0.001, 23.491], [10.305, 1.54, 17.604], [9.807, 3.498, 22.018], [9.806, 7.0, 22.018], [0.674, 7.003, 23.494], [0.72, 1.752, 21.534], [0.526, 3.682, 15.897], [10.466, 8.681, 17.703], [6.707, 9.077, 16.196], [8.87, 7.159, 18.153], [3.443, 8.747, 21.73], [2.578, 8.803, 17.926], [6.008, 5.19, 19.471], [8.366, -0.003, 23.54], [2.16, 0.132, 19.501], [9.052, 0.048, 17.951], [4.706, 3.517, 19.908], [3.115, 6.995, 23.542], [3.442, 1.75, 21.728], [5.034, 10.28, 16.213], [8.692, 8.749, 21.729], [3.533, 0.189, 17.528], [3.116, 3.497, 23.543], [10.074, 7.135, 19.91], [9.806, -0.001, 22.016], [5.132, -0.079, 19.652], [6.064, 1.897, 19.385], [7.638, 1.238, 18.474], [4.555, -0.001, 22.017], [5.924, 0.002, 23.49], [0.721, 5.253, 21.535], [8.692, 1.749, 21.728], [5.924, 7.001, 23.493], [1.148, 8.834, 19.51], [0.72, 8.751, 21.534], [4.855, 1.952, 17.817], [4.732, 7.027, 19.9], [7.221, 5.247, 23.119], [5.971, 8.751, 21.535], [2.131, 5.31, 17.734], [2.353, 10.131, 15.847], [8.366, 3.497, 23.542], [0.957, 1.809, 19.293], [8.549, 3.446, 16.954], [2.968, 7.244, 15.947], [4.848, 4.202, 13.908], [1.317, 8.405, 16.168], [6.498, 8.75, 14.288], [2.365, 1.834, 17.581], [0.422, 1.187, 14.77], [2.122, 4.89, 13.89], [3.934, 9.13, 13.986], [1.686, 5.015, 15.84], [8.282, -0.145, 16.048], [3.381, 3.979, 15.965], [9.816, 5.43, 17.963], [1.18, 3.341, 12.082], [7.729, 0.198, 12.874], [2.082, 6.972, 19.526], [8.986, 7.263, 14.03], [4.776, 5.258, 17.888], [5.271, 8.15, 17.652]]}, "run_times": ["melt and quench of 2 cells with the learned potential PET-MAD, 64 runs (163 atoms): 2,901 to 10,385 s each on 4 vCPUs (AMD EPYC, Intel Xeon).", "r²SCAN relaxation, 127 runs (163 atoms): 127 to 1,508 s each on 16 vCPUs (AMD EPYC, Intel Xeon).", "HSE06 single point, 4 runs (163 atoms): 476 to 915 s each on 16 vCPUs (AMD EPYC, Intel Xeon)."]}